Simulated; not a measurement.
{"compound": "Pb(C14H24P)2", "formula": "C28H48P2Pb", "g_per_mol": 653.8, "ligands_with_charges_guessed_from_their_bond_lengths": {"C14H24P": "Cc1c(C(C)(C)C)[p-]c(C(C)(C)C)c1C, bound by 1 P"}, "crystal": "The start is a measured structure (at 150 K, Jaroschik et al., 2016, doi:10.1021/acs.organomet.6b00313; COD 4086502). As it's used here, it's in P2_1/c and is made of molecules, with 4 C28H48P2Pb in a primitive cell.", "method": "Plane-wave PAW DFT in VASP 6.6.1, at 520 eV, without spin–orbit coupling. rev-vdW-DF2 relaxed the crystal, with its cell and in its starting symmetry unless a mode at Γ proved clearly unstable, and the free molecule. r²SCAN-D4, r²SCAN+rVV10 and, in all but the dearest crystals, PBE0-D4 are single points on those structures. The compound is taken to stay this crystal and to evaporate whole: melting, other crystal forms, the loss of a ligand and decomposition weren't calculated, so a value doesn't show that it can be sublimed. Each molecule is in a cube that keeps it over 9 Å from its images, with a dipole correction. The crystal's k-mesh is 2×1×1 for its energies, in a primitive cell of 11.8×15.3×15.8 Å, and repeats over at least 10.5 Å for its relaxation. PBE0's exact exchange is cut off at 7 Å in both phases. No larger or smaller molecule was tried in the vapour. Its vibrations weren't calculated, so it has no vapour pressure, and the crystal's stability is untested.", "known_errors": ["In a check against measurements, rev-vdW-DF2 met our marks for enthalpies and temperatures, but missed our mark for changes between like compounds. They're mostly halides, carbonyls, cyclopentadienyls and β-diketonates, with no amide or alkoxide. Some vibrations, single points and gases' shapes were redone after its first scores.", "On 69 measured crystals the enthalpy's mean error was 13% in rev-vdW-DF2, 13% in r²SCAN-D4, 19% in r²SCAN+rVV10 and 11% in PBE0-D4, with biases of +8%, +3%, +17% and +3%. Part of that is the measurements', as two of one compound differ by 13% on average, in the 39 that have several. In rev-vdW-DF2 the change between 92 like pairs was off by 14 kJ/mol (81% of its mean size), with the right sign in 40 of the 53 changes of 10 kJ/mol or more.", "On 29, the kelvins at which a measured pressure is reached were off by 8%, 12%, 8% and 12%, in that order of methods, and the pressures by a mean 1.0, 1.6, 1.0 and 1.7 powers of ten. For the 16 metal-organics, hypothetical packings included, log10 of the calculated pressure over the measured one averaged +1.2, +1.9, +0.1 and +2.4, and 9 M(acac)3's entropies of sublimation were 12 to 20% too high, which r²SCAN+rVV10's high enthalpies offset.", "Hypothetical packings were off by 24% in 25 enthalpies and 15% in 6 temperatures, in rev-vdW-DF2. The worst temperature, ZrBr4's, was off by -44%.", "A second DFT program, our DFT code, repeated 44 early crystals' static energies on the same structures. It differed by a mean 1.5% in r²SCAN+rVV10, but was always lower in rev-vdW-DF2: by 4 to 7% for compounds with carbon, and by up to 18% for halides.", "In small crystals, 680 eV (six tested) or finer grids (five) moved the static energies by 0.6% at most. Another 3 Å on the least vacuum and the mesh's least repeat (eleven) moved them by up to 0.3%, or 2% in SbI3. A larger cell for the vibrations moved six crystals' entropies by up to 1.6%, and their lowest optical modes by up to 7%, but in 39 whose first cell had forces of over 0.04 eV/Å it moved the entropy by up to 6%, and in 17 of those a low mode by 10 to 58%. ", "For a random 30 early molecules of over 35 atoms, a longer search of the gas's shapes, from another seed, gained at most 0.6 kJ/mol (0.3% of the static energy). "], "spin": {"net_unpaired_electrons": "0", "about": "No other spin of the crystal's own molecule was calculated."}, "sublimation": [{"change": "Pb(C14H24P)2, crystal → Pb(C14H24P)2, gas", "static_energy_kJ_per_mol": {"rev-vdW-DF2": 156.2, "r²SCAN-D4": 135.1, "r²SCAN+rVV10": 158.4, "PBE0-D4": 129.2, "range": "29.2 kJ/mol, 20% of their mean size"}, "enthalpy_at_298_K_kJ_per_mol_guessed_as_2RT_less": {"rev-vdW-DF2": 151.2, "r²SCAN-D4": 130.2, "r²SCAN+rVV10": 153.5, "PBE0-D4": 124.2, "range": "29.3 kJ/mol, 21% of their mean size"}}], "parts_of_the_first_static_energy_kJ_per_mol": {"parting_the_rigid_molecules_in_rev-vdW-DF2": 164.4, "their_relaxing_in_the_gas_in_rev-vdW-DF2": -8.2, "the_D4_term_of_r²SCAN-D4": 103.8, "the_D4_term_of_PBE0-D4": 160.0}, "in_rev-vdW-DF2": {"mean_bonds_Å": {"measured": {"Pb–P": 2.842}, "relaxed_crystal": {"Pb–P": 2.87}, "gas": {"Pb–P": 2.875}}, "crystal": {"density_g_per_cm3": 1.518, "short_contacts_between_molecules_Å": {"H···H": 2.1, "C···C": 3.31, "C···H": 2.76}, "space_group": "P2_1/c", "hall_symbol": "-P 2ybc", "cell_Å_and_degrees": [11.826, 15.34, 19.375, 90.0, 125.518, 90.0], "fractional_sites": "Pb 0.1428 0.3124 0.7216; P 0.9070 0.3615 0.5558; P 0.3333 0.4436 0.8354; C 0.8776 0.2133 0.6139; C 0.8526 0.2813 0.6549; C 0.4387 0.2844 0.8683; C 0.4409 0.3156 0.7988; C 0.9085 0.2448 0.5585; C 0.8668 0.3661 0.6320; C 0.3825 0.3447 0.8955; C 0.3854 0.4005 0.7717; C 0.8653 0.1187 0.6290; C 0.8091 0.2601 0.7125; C 0.5000 0.1964 0.9067; C 0.5064 0.2604 0.7662; C 0.8239 0.1221 0.4511; C 0.9486 0.2478 0.4442; C 0.0808 0.1422 0.5627; C 0.6723 0.4653 0.5945; C 0.8785 0.4580 0.7470; C 0.9009 0.5291 0.6406; C 0.2617 0.2564 0.9456; C 0.3039 0.4145 0.9792; C 0.5037 0.3138 0.0514; C 0.3205 0.4102 0.6206; C 0.5367 0.4834 0.7439; C 0.3009 0.5409 0.6877; C 0.9399 0.1897 0.5057; C 0.8314 0.4527 0.6544; C 0.3632 0.3318 0.9663; C 0.3853 0.4567 0.7064; H 0.7569 0.0960 0.5864; H 0.8984 0.1066 0.6941; H 0.9280 0.0765 0.6180; H 0.8922 0.2729 0.7797; H 0.7801 0.1911 0.7075; H 0.7183 0.2987 0.6964; H 0.6150 0.1987 0.9466; H 0.4683 0.1472 0.8572; H 0.4696 0.1721 0.9470; H 0.5984 0.2260 0.8189; H 0.5404 0.2990 0.7337; H 0.4352 0.2094 0.7215; H 0.8220 0.0693 0.4887; H 0.8399 0.0918 0.4056; H 0.7207 0.1532 0.4148; H 0.8482 0.2795 0.3975; H 0.9772 0.2075 0.4096; H 0.0277 0.2994 0.4777; H 0.1672 0.1897 0.5938; H 0.0968 0.0980 0.5241; H 0.0879 0.1029 0.6126; H 0.6369 0.4671 0.5279; H 0.6424 0.5272 0.6089; H 0.6165 0.4120 0.6011; H 0.8211 0.4137 0.7607; H 0.9905 0.4438 0.7916; H 0.8608 0.5249 0.7600; H 0.0151 0.5231 0.6826; H 0.8722 0.5913 0.6551; H 0.8686 0.5322 0.5746; H 0.2974 0.1937 0.9372; H 0.1583 0.2702 0.8868; H 0.2486 0.2483 0.9971; H 0.1994 0.4302 0.9223; H 0.3721 0.4712 0.9946; H 0.2960 0.4047 0.0326; H 0.4873 0.3010 0.1012; H 0.5713 0.3715 0.0713; H 0.5590 0.2579 0.0487; H 0.3735 0.3491 0.6259; H 0.3251 0.4534 0.5767; H 0.2100 0.3954 0.5912; H 0.6040 0.4266 0.7584; H 0.5814 0.5201 0.8035; H 0.5400 0.5250 0.6987; H 0.1913 0.5263 0.6608; H 0.3019 0.5802 0.6404; H 0.3442 0.5807 0.7453"}, "gas": {"Pb(C14H24P)2": {"search": "The learned potential OrbMol-v2 relaxed 40 shaken starts, with any groups turned, and no other isomer tried. DFT relaxed the shape that it has in the crystal's start, and the potential's lowest. They ended within 0.3 kJ/mol.", "ligand_atoms_at_bonding_distance": "Pb has 2 P", "dipole_D": 2.96, "structure_Å": "Pb -0.023 0.172 0.146; P -0.046 0.697 -2.681; P 0.292 -2.505 1.147; C 0.563 2.756 -1.137; C 1.769 1.971 -1.236; C -0.832 -0.783 2.810; C -1.876 -1.187 1.901; C -0.521 2.209 -1.849; C 1.616 0.803 -2.019; C 0.409 -1.391 2.543; C -1.439 -2.103 0.916; C 0.588 4.056 -0.371; C 3.046 2.495 -0.625; C -1.161 0.156 3.945; C -3.289 -0.711 2.138; C -1.872 4.204 -2.593; C -2.800 1.926 -2.906; C -2.646 2.834 -0.604; C 3.747 0.503 -3.307; C 3.389 -0.835 -1.181; C 2.104 -1.362 -3.227; C 1.518 -1.606 4.798; C 2.226 0.251 3.222; C 2.825 -2.109 2.751; C -3.029 -1.809 -1.063; C -3.306 -3.739 0.561; C -1.417 -3.684 -1.054; C -1.932 2.790 -1.973; C 2.704 -0.201 -2.411; C 1.716 -1.204 3.319; C -2.295 -2.807 -0.142; H 1.112 3.946 0.592; H -0.412 4.448 -0.159; H 1.132 4.835 -0.936; H 2.950 2.645 0.465; H 3.300 3.481 -1.053; H 3.902 1.836 -0.792; H -1.740 -0.364 4.730; H -1.784 0.997 3.602; H -0.272 0.579 4.424; H -3.634 -1.021 3.140; H -4.002 -1.107 1.410; H -3.363 0.389 2.110; H -1.329 4.922 -1.965; H -2.893 4.592 -2.745; H -1.370 4.166 -3.573; H -2.372 1.875 -3.919; H -3.809 2.361 -2.983; H -2.902 0.897 -2.528; H -2.794 1.811 -0.219; H -3.641 3.300 -0.707; H -2.085 3.400 0.153; H 3.257 0.925 -4.199; H 4.509 -0.220 -3.641; H 4.262 1.323 -2.787; H 3.830 -0.095 -0.499; H 2.662 -1.435 -0.609; H 4.195 -1.513 -1.507; H 1.341 -1.907 -2.647; H 2.899 -2.076 -3.496; H 1.636 -1.004 -4.157; H 1.164 -2.647 4.862; H 0.791 -0.970 5.318; H 2.477 -1.536 5.338; H 1.488 0.987 3.570; H 2.480 0.496 2.176; H 3.140 0.376 3.826; H 2.549 -3.173 2.818; H 3.755 -1.960 3.323; H 3.036 -1.878 1.695; H -3.667 -1.101 -0.516; H -3.669 -2.356 -1.775; H -2.299 -1.227 -1.650; H -2.775 -4.469 1.191; H -3.895 -4.293 -0.188; H -4.008 -3.189 1.204; H -0.663 -3.081 -1.585; H -2.047 -4.179 -1.811; H -0.892 -4.465 -0.483"}}}, "run_times": ["r²SCAN single point on a molecule, to choose its spin, in VASP (79 atoms): 46 s on 32 vCPUs (AMD EPYC).", "rev-vdW-DF2 relaxation of a crystal and its cell in VASP (316 atoms): 1,640 s on 32 vCPUs (Intel Xeon).", "single points on a crystal, up to r²SCAN+rVV10, in VASP (316 atoms): 1,277 s on 32 vCPUs (AMD EPYC).", "single points on a crystal, up to PBE0, in VASP (316 atoms): 3,837 s on 32 vCPUs (Intel Xeon).", "rev-vdW-DF2 single point on a molecule in its crystal's shape, in VASP (79 atoms): 133 s on 32 vCPUs (Intel Xeon).", "a search of a molecule's shapes, with the learned potential OrbMol-v2 (79 atoms): 280 s on 8 vCPUs (AMD EPYC).", "rev-vdW-DF2 relaxation of a molecule in VASP, 2 runs (79 atoms): 750 to 785 s each on 32 vCPUs (Intel Xeon).", "single points on a molecule, up to r²SCAN+rVV10, in VASP (79 atoms): 576 s on 32 vCPUs (AMD EPYC).", "single points on a molecule, up to PBE0, in VASP (79 atoms): 310 s on 32 vCPUs (AMD EPYC)."]}